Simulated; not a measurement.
{"formula": "Sm2O2S", "space_group": "P-3m1", "property": "dielectric response", "method": {"name": "r²SCAN perturbation theory, at 0 K", "program": "our DFT code", "known_error": "In our tests against measurements, in r²SCAN, electronic permittivities of main-group and closed-shell compounds were typically 4% too high (65 crystals), and static ones under 20 were 4% off (85, mostly measured at room temperature); in oxides with 4f in the core, three electronic ones were within 7% and four static ones under 30 were 1 to 22% off."}, "notes": ["The indices and the reflectance, at normal incidence, hold well below the gap and above the vibrations, and the polarisability is by Clausius and Mossotti's relation. A single permittivity is a mean over directions, and the single index and the reflectance follow from the mean electronic permittivity. The principal indices are listed lowest first, and the birefringence is their spread.", "Tensors have x along a and y in the plane of a and b, and a Born tensor is that of the atom at its site's listed position, with a row for each direction of the field.", "The listed frequencies are harmonic, at Γ and transverse, with each degenerate set given once. Stability away from Γ wasn't calculated.", "The remaining notes are on the crystal's structure and ground state.", "Sm is calculated as trivalent, with its 4f electrons held in the core, so their moment and levels are left out. Its PAW file is pslibrary's, regenerated with an added f projector that was set by agreement with VASP.", "Sm's empty 4f level may really lie below the conduction band, and narrow the gap.", "The gap in r²SCAN is usually too narrow, unless a real 4f level lies inside it."], "values": {"static_permittivity": 13.3, "electronic_permittivity": 4.85, "ionic_permittivity": 8.46, "refractive_index": 2.2, "principal_refractive_indices": [2.2, 2.205, 2.205], "birefringence": 0.005, "reflectance_below_the_gap": 0.141, "electronic_polarisability_Å3_per_formula_unit": 11.9, "static_permittivity_tensor": [[13.3, 0, 0], [0, 13.3, 0], [0, 0, 13.4]], "electronic_permittivity_tensor": [[4.86, 0, 0], [0, 4.86, 0], [0, 0, 4.84]], "born_charges_e": [{"site": "Sm", "mean": 3.87, "tensor": [[3.83, 0, 0], [0, 3.83, 0], [0, 0, 3.94]]}, {"site": "O", "mean": -2.72, "tensor": [[-2.71, 0, 0], [0, -2.71, 0], [0, 0, -2.75]]}, {"site": "S", "mean": -2.29, "tensor": [[-2.24, 0, 0], [0, -2.24, 0], [0, 0, -2.39]]}], "infrared_active_frequencies_cm-1": [201, 243, 361, 435], "permittivity_that_each_adds": [2.92, 2.25, 2.7, 0.6], "other_optical_frequencies_cm-1": [108, 199, 422, 446], "highest_polar_longitudinal_frequency_cm-1": 544}, "structure": {"cell": {"a": 3.9, "c": 6.737}, "sites": [["Sm", "2d", "1/3", "2/3", 0.2816], ["O", "2d", "1/3", "2/3", 0.6289], ["S", "1a", 0, 0, 0]], "relaxed_in": "r²SCAN", "starting_structure": "a measured one from the Crystallography Open Database"}, "ground_state": {"method": "r²SCAN", "program": "our DFT code", "energy_above_hull_meV_per_atom": 0, "magnetic_order_without_4f_moments": "none"}, "notes_on_the_results": {"notes": ["Of the 8.46 that the ions add to the mean permittivity, 2.92 comes from the vibration at 201 cm⁻¹ (kinetic energy 89% S and 11% Sm), 2.70 from that at 361 cm⁻¹ (91% O) and 2.25 from that at 243 cm⁻¹ (75% S and 15% Sm). The polar vibrations' mean frequency, weighted by what each adds and taken over inverse squares, is 251 cm⁻¹.", "The lowest optical vibration's kinetic energy is 98% Sm, and the highest one's 99% O.", "The structure's symmetry forbids piezoelectricity."]}, "run_times": {"this_property": ["Our DFT code, r²SCAN DFPT Γ-point phonons, permittivity and Born charges with their ground state (5 atoms, 144 k-points, 144-point k-mesh for the field's response in a reduced basis, 400-point k-mesh for the sum of the electric susceptibility): 1.9 min on 4 vCPUs (Intel Xeon)."]}}